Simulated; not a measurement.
{"property": "adsorption energy", "adsorbate": "O", "adsorbate_name": "oxygen atom", "adsorbate_formula": "O", "surface": "dried amorphous SiO₂, with strained, exposed Si and 1.4 free OH per nm²", "series": ["Adsorption of single atoms on dried amorphous SiO₂, with strained, exposed Si and 1.4 free OH per nm², changing the element", "Adsorption of OHx on dried amorphous SiO₂, with strained, exposed Si and 1.4 free OH per nm², changing the number of H", "Adsorption of O on amorphous SiO₂, changing how the surface is ended"], "definition": "The energy of the slab with one adsorbate, less those of the relaxed clean slab and the free adsorbate, so that a negative one means binding. It has no zero-point, thermal or spin–orbit term.", "method": "Plane-wave PAW DFT, with a dipole correction and Gaussian smearing of 0.01 eV, extrapolated to none. r²SCAN+rVV10 relaxed the slabs at a cutoff of 570 eV with the Γ point. rev-vdW-DF2, RPBE-D3, HSE06-D3 and ωB97M-V are self-consistent single points on those structures, at 510 eV (570 for ωB97M-V). D3 is the dftd3 library's, with zero damping for RPBE and Becke–Johnson damping for HSE06. The free adsorbate is in a box, at Γ. The DFT code's cutoffs are the middle of a smooth edge, and its single points have its search for lower electronic states. The slab's runs have no spin, and that with the adsorbate was tested for a magnetic state.", "slab": "The slab was cut from a glass that the learned potential PET-MAD-S 1.6 quenched from the melt, and that r²SCAN+rVV10 relaxed to zero stress. Its lower part is held, and the cut bonds there are capped with H or OH. That potential chose which silanols to condense, and annealed the top, and r²SCAN+rVV10 then chose among several forms. Its cell has 58 O, 29 Si and 8 H, and one adsorbate on one side, which is 0.69 per nm².", "search": "The learned potential PET-MAD with D3 proposed poses from 64 starts and 8 further moves. DFT took a few steps in 20 trials, starting with 0 or 2 unpaired electrons, and went on to relax 4. The search didn't look for reactions with the surface or for sites beneath it, which may lie lower. Starts were put in contact, so a barrier may lie between the gas and a structure here.", "known_errors": "Against 14 measured energies of small molecules on hydroxylated silica, r²SCAN+rVV10 failed our check. It missed them by 0.51 eV on average (95% of their mean), mostly binding too strongly, and changes between like cases by 0.30 eV (326%). The other methods' errors in the energies were 83% in rev-vdW-DF2, 78% in RPBE-D3, 101% in HSE06-D3 and 93% in ωB97M-V. All but one of those cases set a powder against the best site of a small patch of glass, which has deep hollows and strained Si. They leave out additions across a Si–O bond, by a rule made after the first results. On quartz, the one crystal, r²SCAN+rVV10's error was 5%. None of those adsorbates was a radical or a reactive fragment. In 76 adsorptions of molecules on silicon and, less often, its oxide and nitride, mostly weak ones, the mean differences from our values corrected to CCSD(T) were 8% (0.05 eV) for r²SCAN+rVV10, 10% for rev-vdW-DF2, 12% for ωB97M-V, 15% for RPBE-D3 and 17% for HSE06-D3. In 70 random cases, two searches that were at least as thorough as this one differed by over 0.05 eV in five (by up to 1.2 eV, or about 50%), and in a sixth only one of them found a minimum with the molecule whole. So a lower structure is missed in a few per cent or more. In 25 cases, 1.3 to 2 times the area moved the energy by 0.02 eV on average (1%), and 0.19 at most. In 27 cases on nine crystalline faces, a slab half as thick again moved it by 0.01 eV on average (1%) and 0.08 at most, but on rutile TiO₂(110) the thickness moved it by up to 0.3 eV (12%). ", "notes": ["This is one patch of 1.5 nm² of one glass, whose sites differ from each other and from other patches'. It has strained small rings, and hollows about 5 Å deep. Its two silanols are a vicinal pair, with no hydrogen bond. One top Si is strongly flattened, and may be unusually reactive.", "The energies here count from a higher, metastable form."], "adsorption_energy_eV": {"r²SCAN+rVV10": -2.49, "rev-vdW-DF2": -2.77, "RPBE-D3": -2.43, "HSE06-D3": -2.33, "ωB97M-V": -2.36}, "the_same_from_half_of_O2_eV": {"r²SCAN+rVV10": 0.34, "rev-vdW-DF2": 0.31, "RPBE-D3": 0.47, "HSE06-D3": 0.39, "ωB97M-V": 0.32}, "in_r²SCAN+rVV10": {"geometry": {"about": "A bond here is a distance within 0.4 Å of the sum of two covalent radii, or 0.3 Å with H.", "binding": "It is bonded to 1 O and 1 Si of the surface. Within the slab 1 Si–O bond opened.", "bonds_to_the_surface": {"adsorbate O to surface Si (which had bonds to 4 O)": {"ang": [1.67], "bond_index_ICOBI": [0.7]}, "adsorbate O to surface O (which had bonds to 2 Si)": {"ang": [1.49], "bond_index_ICOBI": [0.96]}}, "height_of_its_lowest_O_over_the_outermost_O_ang": 0.11, "largest_move_in_the_slab_but_for_H_ang": {"O": 0.74}, "shortest_distance_to_its_periodic_images_ang": 12.04}, "parts_of_the_energy_eV": {"straining_the_slab": 2.68, "joining_the_two_in_those_shapes": -5.17}, "rVV10's_term_within_the_whole_eV": -0.06, "bader_charges_e": {"net_on_the_adsorbate's_atoms": -0.82, "at_its_closest_bonds_before_and_after": {"surface Si (which had bonds to 4 O)": [3.33, 3.32], "surface O (which had bonds to 2 Si)": [-1.66, -0.87]}}, "shift_of_the_vacuum_level_on_adsorption_eV": -0.1, "moments_muB": {"free_adsorbate": 2.0, "clean_slab": 0.0, "slab_with_the_adsorbate": 0.0, "of_which_on_the_adsorbate_by_hirshfeld": 0.0}, "vibrations": {"about": "Harmonic and unscaled. The slab is fixed but for atoms bonded to the adsorbate (unless 6.5 or more times as heavy as their partner), so some modes are partly the slab's. The zero-point change is with all of it fixed. The adsorbed list has only modes with over 12% of their kinetic energy on the adsorbate. Modes against the surface are rough, and those under 100 cm⁻¹ aren't listed.", "adsorbed_per_cm": [941], "change_of_zero_point_energy_on_adsorption_eV": 0.1}, "structure": {"about": "In Å, from the slab's nearest atom, with z along the outward normal.", "cell_ang": [[12.048, 0.0, 0.0], [-0.184, 12.041, 0.0], [0.0, 0.0, 27.0]], "adsorbate": ["O -1.26 -0.67 0.42"], "nearest_atoms_of_the_slab": ["O 0.00 0.00 0.00", "Si -1.15 -2.03 -0.53", "O -1.32 -1.44 -2.04", "Si -0.20 1.54 -0.65", "O 0.21 -2.85 -0.13", "O -2.38 -3.11 -0.43", "H -1.59 2.18 0.98", "O -1.42 2.31 0.04", "O -0.45 1.54 -2.25", "O 1.25 2.22 -0.34"]}}, "orbital_levels_from_the_vacuum_eV": {"about": "A thin slab's edges differ from a thick crystal's, and may be those of either face. An empty level within 1.2 eV of the vacuum is left out.", "r²SCAN+rVV10": {"clean_slab_over_the_whole_zone": {"highest_filled": -8.0, "lowest_empty": -2.19}, "free_adsorbate": {"highest_filled": -7.89, "lowest_empty": -5.43}, "with_the_adsorbate_on_the_mesh": {"highest_filled": -7.74, "lowest_empty": -2.91, "shares_of_those_on_the_adsorbate": [0.46, 0.42]}}, "HSE06": {"clean_slab_over_the_whole_zone": {"highest_filled": -8.93, "lowest_empty": -2.01}, "free_adsorbate": {"highest_filled": -9.06, "lowest_empty": -4.72}, "with_the_adsorbate_on_the_mesh": {"highest_filled": -8.76, "lowest_empty": -2.18, "shares_of_those_on_the_adsorbate": [0.38, 0.4]}}}, "runs_below": "They are those on the slab with its adsorbate, and any that ran out of memory. The references' had like inputs, and are left out with their warnings. The first steps were stopped after six on purpose, which the DFT code can call a failure.", "run_times": ["search for poses with the learned potential PET-MAD-S 1.6.0 and D3 (96 atoms): 816 s on 16 vCPUs (AMD EPYC).", "r²SCAN+rVV10 first steps from several poses in the DFT code, 5 runs (96 atoms): 245 to 437 s each on 8 vCPUs (AMD EPYC).", "r²SCAN+rVV10 relaxation, 2 runs (96 atoms): 48 to 52 s each on 8 vCPUs (AMD EPYC).", "r²SCAN+rVV10 forces at displaced structures, for vibrations, in the DFT code (96 atoms): 663 s on 8 vCPUs (AMD EPYC).", "r²SCAN+rVV10 single point, 2 runs (96 atoms): 106 to 133 s each on 8 vCPUs (AMD EPYC).", "rev-vdW-DF2 and RPBE single points (96 atoms): 32 s on 8 vCPUs (Intel Xeon).", "HSE06 single point (96 atoms): 11 s on one H200.", "ωB97M-V single point (96 atoms): 19 s on one H200."]}